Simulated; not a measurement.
{"formula": "LiSO3Cl", "space_group": "C2/m", "property": "band gap", "method": {"name": "HSE06, without phonons or spin–orbit coupling, but for the values that name the coupling", "program": "dft"}, "caution": "The crystal's structure or ground state is in some doubt; see the notes after the results.", "structure": {"cell": {"a": 8.715, "b": 7.554, "c": 5.845, "beta": 93.71}, "sites": [["Li", "4g", 0, 0.1918, 0], ["S", "4i", 0.2942, 0, 0.2192], ["Cl", "4i", 0.283, 0, 0.567], ["O", "4i", 0.1325, 0, 0.1334], ["O", "8j", 0.1271, 0.3384, 0.8309]], "relaxed_in": "r²SCAN+rVV10", "starting_structure": "a calculated one, made by putting other elements into a structure from the Materials Project or the Crystallography Open Database and relaxing it with the learned potential PET-OMat"}, "values": {"band_gap_eV": 6.44, "gap_type": "direct", "valence_top_at": "Γ", "conduction_bottom_at": "Γ", "least_direct_gap_eV": 6.44, "band_gap_with_spin_orbit_eV": 6.44}, "ground_state": {"method": "r²SCAN+rVV10", "program": "dft", "energy_above_hull_meV_per_atom": 0, "band_gap_eV": 5.14, "magnetic_order": "none"}, "notes_on_the_results": {"notes": ["Spin–orbit coupling doesn't change the gap in r²SCAN on this structure, and so is taken not to change HSE06's.", "The remaining notes are on the crystal's structure and ground state.", "The crystal's relaxation moved far from the starting structure."], "on_the_method": {"known_error": "In our tests on 19 crystals other than halides to which it gave over 6 eV, HSE06 missed the measured gap, mostly an edge of absorption, by 0.65 eV on average, and was usually too narrow."}}, "run_times": {"this_property": ["HSE06 single point with band energies (12 atoms, 30 k-points, bands at 4 k-points): 17 s on 16 vCPUs (Intel Xeon).", "r²SCAN single point, 2 runs (12 atoms): 8 s (48 k-points) and 16 s (200 k-points) on 4 vCPUs (Intel Xeon).", "r²SCAN single point with band energies (12 atoms, 48 k-points, bands at 89 k-points): 6 s on 16 vCPUs (Intel Xeon).", "r²SCAN single point with band energies (12 atoms, 48 k-points, bands at 5 k-points): 11 s on 4 vCPUs (Intel Xeon).", "r²SCAN+SOC single point with band energies (12 atoms, 48 k-points, with a search for the band edges over many further k-points): 10 s on 16 vCPUs (Intel Xeon).", "Together these used 11 vCPU-minutes.", "Of these, the runs added for a study of the band edges with spin–orbit coupling (methods run: r²SCAN, r²SCAN+SOC) used 6.6 vCPU-minutes.", "A calculation may also rest on runs that weren't added for it."]}}